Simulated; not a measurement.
{"formula": "YAuGa4", "space_group": "Cmcm", "property": "optical response and colour of a metal", "method": {"name": "r²SCAN", "program": "dft", "known_error": "In our tests on 21 metals, its reflectance near 633 nm missed the measured one by 4 percentage points in the median, but by 19 to 28 in copper, TiN and AuAl₂, and in an earlier test by 38 in VN."}, "notes": ["The spectrum is that of independent particles, without local fields or spin–orbit coupling. The free electrons' damping isn't calculated, but taken as 0.1 eV. The transitions between bands are smeared by 0.1 eV, and their lifetimes, which would smooth peaks and dips, are left out.", "A reflectance is a flat surface's at normal incidence, and the colour is that of its mirror reflection in daylight. They and ε are means over polarisations. The film is free-standing and has that mean ε, and the sunlight is AM1.5G. The sphere is far smaller than the wavelength, and a value for a range is a mean over photon energy.", "The lowest plasmon is taken as the first energy at which ε₁ rises through zero with an ε₂ under 2, or under 5 if that zero is sharp. The strongest peak of energy loss can lie far higher. Over 8 eV ε₁ often grazes zero, so the plasmon can be many eV wide, and another zero could have counted. Its energy hasn't been tested against measurement."], "values": {"unscreened_plasma_energy_of_free_electrons_eV": 4.76, "least_unscreened_plasma_energy_over_polarisations_eV": 4.24, "polarisation_of_plasmon_and_onset": "along c", "lowest_plasmon_eV": 13.48, "interband_onset_eV": null, "reflectance_percent": {"450 nm": 65, "550 nm": 64, "633 nm": 65, "650 nm": 65}, "permittivity_at_633_nm": {"ε1": -7.8, "ε2": 29}, "interband_ε2": {"0.5 eV": 93, "0.75 eV": 70, "1 eV": 61, "1.25 eV": 44, "1.5 eV": 37, "2 eV": 29, "3 eV": 18, "5 eV": 5.9}, "plasmonic_quality_−ε1/ε2_at_633_nm": 0.27, "colour_CIELAB": {"L*": 84, "a*": 1, "b*": -1, "C*": 1}, "sunlight_absorbed_by_an_opaque_piece_percent": 31, "daylight_through_a_10_nm_film_percent": 15, "width_of_hyperbolic_range_eV": 0.0, "absorption_of_a_small_sphere_in_water_um2_per_um3": {"400 to 700 nm": 11, "700 to 1350 nm": 3.4}, "mean_interband_ε2_from_800_to_2500_nm": 58}, "structure": {"cell": {"a": 4.214, "b": 15.738, "c": 6.83}, "sites": [["Y", "4c", 0, 0.3836, 0.25], ["Au", "4c", 0, 0.7244, 0.25], ["Ga", "4a", 0, 0, 0], ["Ga", "4c", 0, 0.5625, 0.25], ["Ga", "8f", 0, 0.1716, 0.0476]], "relaxed_in": "r²SCAN", "starting_structure": "a calculated one from the Alexandria database"}, "ground_state": {"method": "r²SCAN", "program": "dft", "energy_above_hull_meV_per_atom": 78, "magnetic_order": "none"}, "notes_on_the_results": {"notes": ["The free electrons' plasma energy is 4.76 eV (5.0 along a, 4.2 along b and 5.0 along c). The plasmon is given for light polarised along c, where the crystal conducts best. With the transitions between bands, the lowest plasmon lies at 13.48 eV, where that polarisation's ε₁ rises through zero and ε₂, with the free electrons' part, is 0.60.", "For light polarised along c, the ε₂ of the transitions between bands is already over 1 at 0.3 eV, the lowest energy that is looked at, so no onset is given. A clear window, in which it stays under 1 just above the plasmon, is looked for only where the plasmon lies under 5 eV.", "At 633 nm, depending on the polarisation, it reflects 63% along a, 64% along b and 67% along c, a contrast of 4 points.", "The absorption of a small sphere of it in water has no strong, clear peak between 0.5 and 5 eV, but rises to 78 μm² per μm³ by 5 eV. The sphere's plasmon needs ε₁ near −3.5 and a small ε₂.", "From 0.66 eV to 0.89 eV, ε₁ is negative for one polarisation and positive for another. But to count as hyperbolic it has to be larger in size than ε₂ in both, and no such range is 0.05 eV wide. Within that stretch it comes nearest at 0.76 eV, where ε is −23 + 70i along a, 6.5 + 79i along b and −29 + 77i along c."]}, "run_times": {"this_property": ["r²SCAN single point with independent-particle optics (12 atoms, 320 k-points, 80-point k-mesh for the optics, 160 bands, k·p interpolation between the k-points): 2.6 min on 4 vCPUs (Intel Xeon)."]}}